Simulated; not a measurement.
{"material": "amorphous Al₆₇Li₃₃ oxide", "family": "silicate glasses and oxynitrides", "design": {"base": "Al", "second": "Li", "second_percent": 33, "third": null, "third_percent": 0, "fourth": null, "fourth_percent": 0, "nitrogen": 0}, "nominal_atomic_percent": {"Al": 30.88, "Li": 15.21, "O": 53.92}, "method": "One cell of this glass, which learned potentials quenched from the melt and DFT then relaxed. One cell's values scatter about the glass's. Springs kept the hot anions from pairing. So fast a quench leaves more disorder than a real glass has, and the composition may really crystallise or unmix. VASP then calculated the cells in r²SCAN+rVV10 at one k-point, without spin. A cell counts as relaxed if no force is over 0.15 eV/Å. A learned potential proposes how the ions follow a strain or a field, and directions in which it slides are pinned. That can leave one cell's modulus a fifth too high. The moduli are Voigt's averages, an upper bound. Neighbours are counted within 1.32 times the cation's usual distance to its three nearest anions, and their means are over the cations. The mean bond length averages each kind of bond's median. The formation energy is from the elements' crystals and molecules, whose runs had their own cutoff and k-meshes, with no correction. The electrons' responses are plain r²SCAN's. The spectrum is of independent electrons on a finer mesh, with the empty bands raised by HSE06's shift. Tauc's line is fitted where α is 30,000 to 200,000 per cm, and no gap is given where it ends well below the cells' lowest transitions. The index is at 633 nm, from ε∞ in a finite field, with that spectrum's dispersion.", "check_against_measurements": {"summary": "Against measurements on dense films and bulk glasses of oxides and oxynitrides, this method's mean error, and its root-mean-square error in a change, were: density 1% low and 5% (45 cases); Young's modulus 18% low and 21% (29 cases); index 1% high and 3% (34 cases); dielectric constant κ 3% low and 37% (76 cases); Tauc gap 13% low and 23% (31 cases, and 1 with no value). Over amorphous materials of all sorts, they were 1% high and 2% for 50 bond lengths, and 1% high and 13% for 53 coordination numbers. No formation energy or thermal conductivity was compared.", "properties": {"density": {"bar": "met", "least_change_taken_as_resolved": "12%"}, "Young's modulus": {"bar": "missed, with an error in a change of 21% (23% among films), against a bar of 11% and 64% for predicting no change", "least_change_taken_as_resolved": "26%"}, "refractive index": {"bar": "missed, with an error in a change of 4.1% among films, against a bar of 3.5% and 19% for predicting no change", "least_change_taken_as_resolved": "7%"}, "dielectric constant κ": {"bar": "missed, with an error in a change of 37% (45% among films), against a bar of 15% and 90% for predicting no change", "least_change_taken_as_resolved": "45%"}, "Tauc gap": {"bar": "missed, with an error in a change of 23%, against a bar of 9% and 39% for predicting no change", "least_change_taken_as_resolved": "26%"}, "mean bond length": {"bar": "missed, with an error in a change of 2.7% among films, against a bar of 2% and 22% for predicting no change", "least_change_taken_as_resolved": "4%"}, "mean coordination number": {"bar": "missed, with an error in a change of 13% (15% among films), against a bar of 10% and 69% for predicting no change", "least_change_taken_as_resolved": "17%"}}}, "atoms_in_the_cell": {"Al": 31, "Li": 15, "O": 54}, "density_g_per_cm3": 2.868, "youngs_modulus_gpa": 125.611, "mean_coordination": 4.283, "mean_bond_length_angstrom": 1.856, "formation_energy_ev_per_atom": -3.022, "bulk_modulus_gpa": 90.422, "shear_modulus_gpa": 49.513, "failures": [], "structure_from_the_learned_potential": {"cubic_cell_side_angstrom": 10.155, "positions_angstrom": {"Al": [[5.735, 7.109, 5.254], [4.753, 8.966, 8.859], [1.16, 5.27, 9.671], [7.441, 2.102, 7.882], [2.726, 8.68, 6.758], [3.402, 6.26, 8.547], [5.384, 0.211, 6.242], [4.132, 3.792, 9.616], [2.249, 4.299, 1.862], [9.022, 9.361, 4.54], [2.58, 6.379, 4.208], [0.703, 3.779, 4.206], [6.42, 0.158, 3.524], [5.036, 2.371, 2.03], [8.688, 7.132, 0.237], [2.795, 4.165, 6.33], [5.634, 7.955, 1.539], [5.591, 2.822, 5.022], [3.03, 9.949, 1.62], [1.255, 8.872, 3.97], [1.797, 9.701, 9.28], [9.736, 9.803, 1.321], [7.41, 9.484, 9.06], [8.5, 1.995, 5.311], [7.748, 1.903, 0.97], [10.115, 6.09, 2.567], [2.896, 1.614, 7.583], [5.054, 5.397, 3.276], [8.055, 7.415, 6.705], [8.765, 5.009, 8.537], [6.623, 4.843, 0.693]], "Li": [[1.368, 1.249, 5.182], [2.449, 1.982, 0.082], [5.413, 3.673, 7.522], [0.35, 2.523, 7.906], [2.807, 7.055, 1.485], [7.655, 7.262, 3.345], [6.144, 6.41, 8.546], [7.803, 4.477, 3.591], [9.745, 3.526, 0.803], [3.918, 9.094, 4.013], [9.911, 10.001, 7.167], [9.886, 6.081, 5.38], [0.063, 7.51, 7.997], [0.578, 1.558, 2.845], [7.344, 4.872, 6.146]], "O": [[6.491, 1.327, 2.103], [2.008, 2.587, 6.428], [10.122, 3.989, 9.086], [6.591, 5.946, 4.153], [1.809, 4.97, 5.044], [8.711, 6.781, 1.915], [1.657, 3.096, 2.916], [6.034, 8.373, 9.967], [4.269, 6.396, 4.627], [5.213, 1.103, 4.483], [9.957, 6.471, 9.415], [7.536, 5.907, 9.694], [0.734, 5.094, 1.357], [7.852, 0.483, 4.559], [5.355, 3.534, 0.681], [5.982, 9.705, 7.868], [7.466, 1.173, 9.451], [5.171, 3.585, 3.335], [2.436, 6.544, 9.937], [6.466, 6.723, 6.786], [3.667, 1.45, 1.496], [8.481, 8.68, 7.827], [2.325, 10.049, 3.289], [1.579, 1.184, 8.695], [7.35, 3.274, 4.976], [6.647, 8.78, 2.697], [2.548, 3.869, 0.192], [3.481, 9.674, 9.778], [2.403, 8.0, 5.186], [9.018, 5.953, 7.013], [3.251, 5.496, 2.645], [0.383, 9.71, 5.355], [1.372, 8.771, 7.87], [3.556, 0.141, 6.749], [4.008, 8.476, 1.988], [1.28, 9.654, 0.802], [7.868, 3.67, 1.193], [4.479, 3.872, 5.938], [7.436, 3.85, 8.037], [5.753, 6.12, 1.668], [4.056, 2.522, 8.477], [10.034, 2.3, 4.563], [8.518, 7.79, 5.055], [3.924, 7.771, 7.781], [9.371, 1.365, 1.378], [8.635, 8.933, 0.225], [9.824, 9.263, 2.982], [8.895, 1.615, 7.006], [5.522, 8.88, 5.196], [1.232, 7.151, 3.237], [2.33, 5.189, 7.698], [6.104, 1.822, 6.707], [4.796, 5.247, 8.903], [9.64, 5.002, 3.851]]}}, "structure_relaxed_by_dft": {"cubic_cell_side_angstrom": 10.147, "positions_angstrom": {"Al": [[5.729, 7.112, 5.253], [4.752, 8.968, 8.856], [1.167, 5.26, 9.662], [7.424, 2.1, 7.884], [2.727, 8.674, 6.744], [3.392, 6.264, 8.535], [5.38, 0.216, 6.24], [4.137, 3.791, 9.615], [2.258, 4.293, 1.863], [9.015, 9.352, 4.541], [2.578, 6.38, 4.208], [0.704, 3.775, 4.216], [6.419, 0.166, 3.522], [5.035, 2.374, 2.034], [8.68, 7.131, 0.225], [2.783, 4.17, 6.326], [5.628, 7.952, 1.546], [5.581, 2.823, 5.021], [3.024, 9.942, 1.615], [1.249, 8.862, 3.961], [1.788, 9.669, 9.274], [9.723, 9.791, 1.325], [7.405, 9.482, 9.053], [8.492, 1.996, 5.31], [7.746, 1.905, 0.97], [10.104, 6.079, 2.557], [2.879, 1.608, 7.57], [5.047, 5.397, 3.284], [8.049, 7.41, 6.704], [8.76, 5.002, 8.537], [6.63, 4.848, 0.702]], "Li": [[1.402, 1.232, 5.145], [2.509, 1.962, 0.037], [5.411, 3.669, 7.516], [0.336, 2.509, 7.895], [2.787, 7.061, 1.491], [7.651, 7.256, 3.34], [6.132, 6.408, 8.538], [7.794, 4.468, 3.578], [9.757, 3.498, 0.809], [3.913, 9.128, 4.02], [9.911, 9.993, 7.17], [9.862, 6.094, 5.356], [0.088, 7.459, 7.958], [0.61, 1.548, 2.841], [7.327, 4.886, 6.122]], "O": [[6.493, 1.335, 2.106], [2.001, 2.589, 6.418], [10.119, 3.978, 9.079], [6.585, 5.939, 4.163], [1.8, 4.977, 5.048], [8.703, 6.773, 1.9], [1.669, 3.103, 2.93], [6.026, 8.372, 9.968], [4.265, 6.398, 4.633], [5.207, 1.105, 4.478], [9.947, 6.454, 9.404], [7.527, 5.905, 9.685], [0.744, 5.088, 1.354], [7.85, 0.485, 4.557], [5.359, 3.539, 0.686], [5.977, 9.705, 7.865], [7.454, 1.171, 9.451], [5.171, 3.586, 3.336], [2.432, 6.55, 9.928], [6.46, 6.72, 6.78], [3.676, 1.445, 1.494], [8.471, 8.674, 7.825], [2.302, 10.061, 3.278], [1.564, 1.157, 8.675], [7.34, 3.271, 4.973], [6.642, 8.781, 2.699], [2.552, 3.868, 0.192], [3.473, 9.667, 9.778], [2.41, 8.006, 5.168], [9.011, 5.946, 7.008], [3.252, 5.497, 2.647], [0.385, 9.694, 5.352], [1.376, 8.746, 7.858], [3.549, 0.144, 6.738], [4.003, 8.477, 2.0], [1.273, 9.621, 0.804], [7.873, 3.673, 1.192], [4.463, 3.868, 5.932], [7.426, 3.848, 8.044], [5.753, 6.12, 1.677], [4.026, 2.506, 8.493], [10.028, 2.295, 4.568], [8.52, 7.777, 5.055], [3.925, 7.774, 7.773], [9.368, 1.361, 1.378], [8.628, 8.931, 0.22], [9.811, 9.248, 2.982], [8.875, 1.61, 7.006], [5.524, 8.881, 5.199], [1.227, 7.143, 3.232], [2.312, 5.188, 7.7], [6.089, 1.827, 6.705], [4.781, 5.241, 8.885], [9.632, 4.991, 3.841]]}}, "run_times": ["melt and quench on the learned potential PET-MAD-S 1.6 (with VASP's single points, to correct its pressure), 6 runs (99 to 100 atoms): 6,442 to 6,664 s each on 4 vCPUs (AMD EPYC).", "r²SCAN+rVV10 relaxation in VASP, 6 runs (99 to 100 atoms): 223 to 460 s each on 16 vCPUs (AMD EPYC).", "r²SCAN response to a field in VASP, 4 runs (99 to 100 atoms): 722 to 886 s each on 16 vCPUs (AMD EPYC, Intel Xeon).", "r²SCAN+rVV10 force constants in VASP, 4 runs (99 to 100 atoms): 583 to 785 s each on 16 vCPUs (AMD EPYC).", "r²SCAN+rVV10 elastic constants in VASP, 6 runs (99 to 100 atoms): 568 to 972 s each on 16 vCPUs (AMD EPYC).", "HSE06 levels in VASP, 4 runs (99 to 100 atoms): 69 to 130 s each on 16 vCPUs (AMD EPYC, Intel Xeon).", "r²SCAN optical spectrum in VASP, 4 runs (99 to 100 atoms): 331 to 570 s each on 16 vCPUs (AMD EPYC, Intel Xeon)."]}